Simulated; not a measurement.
{"formula": "K4ZnPu3O12", "space_group": "Im-3m", "property": "band gap", "method": {"name": "HSE06, without phonons or spin–orbit coupling", "program": "dft", "known_error": "We have no test on such magnets, and in our tests on four magnetic dioxides of actinides HSE06 missed the measured gap by 0.3 eV on average."}, "notes": ["Whether the gap is direct is left open, since the calculated cell is nearly 4 copies of a smaller one, whose bands it folds together.", "HSE06 with spin–orbit coupling isn't set up here for magnets.", "Spin–orbit coupling, which is left out, splits a partly filled f shell, and may change this gap markedly.", "The remaining notes are on the crystal's structure and ground state.", "A partly filled 5f shell has several states in r²SCAN, and a calculation can end in one that is up to 0.1 eV per atom above the lowest, with another gap and another ranking of the magnetic orders.", "r²SCAN puts the filled 5f levels of plutonium too high and the empty ones too low, so the real gap may be much wider than r²SCAN's, as it was by 1.5 to 2 eV in our tests of three dioxides.", "The ground state's two gaps alone don't show whether spin–orbit coupling has inverted the bands.", "r²SCAN can choose the wrong magnetic order, or give one to a crystal that really has none."], "caution": "The crystal's structure or ground state is in some doubt; see the notes after the results.", "structure": {"cell": {"a": 8.36}, "sites": [["K", "8c", 0.25, 0.25, 0.25], ["Zn", "2a", 0, 0, 0], ["Pu", "6b", 0, 0.5, 0.5], ["O", "12d", 0.25, 0, 0.5], ["O", "12e", 0.2659, 0, 0]], "relaxed_in": "r²SCAN", "starting_structure": "a calculated one from the Alexandria database"}, "values": {"band_gap_eV": 2.09, "gap_type": null, "least_direct_gap_eV": null, "band_gap_with_spin_orbit_eV": null}, "ground_state": {"method": "r²SCAN", "program": "dft", "energy_above_hull_meV_per_atom": 59, "band_gap_eV": 0.37, "band_gap_with_spin_orbit_eV": 0.1, "magnetic_order": "ferromagnetic"}, "notes_on_the_results": {"notes": ["The remaining notes are on the crystal's structure and ground state.", "The ground state's moments on plutonium are the spins alone, without the orbital moments that spin–orbit coupling brings. The real moments on plutonium, and their order, may be quite different, or they may vanish."]}, "run_times": {"this_property": ["HSE06 single point with band energies, 2 runs (20 atoms, 3×3×3 k-mesh, bands at 4 k-points, spin-polarised): 2.5 to 2.9 min each on 16 vCPUs (Intel Xeon).", "PBEsol+U single point, 2 runs (20 atoms, 2×2×2 k-mesh, spin-polarised): 16 to 17 s each on 4 vCPUs (Intel Xeon).", "PBEsol+U search for the lowest filling of the orbitals (20 atoms, 2×2×2 k-mesh, spin-polarised, light settings): 3.1 min on 4 vCPUs (Intel Xeon).", "Together these used 1.7 vCPU-hours."]}}